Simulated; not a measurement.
{"formula": "Co2O(AsO4)", "space_group": "Pnnm", "property": "electric field gradients and quadrupole couplings", "method": {"name": "r²SCAN+U (U = 2.3 eV on Co)", "program": "dft", "known_error": "In our tests on 74 crystals, none a known magnet or with a U, 83 quadrupole couplings lay typically 10% from the measured ones, but small ones can be far off, and in four salts with nearly degenerate d orbitals Fe's Mössbauer splittings were mostly 1.6 to 3 times too large."}, "notes": ["The gradients are for atoms at rest. Vzz is the tensor's principal value of largest size. A coupling is the size of eQVzz/h, for the isotope's tabulated quadrupole moment Q (Stone, IAEA, INDC(NDS)-0833, 2021). A site's number counts its element's sites in the structure's order.", "The gradients are those of the magnetic state, whose order, uneven filling of the orbitals or slight distortion can give a site a gradient or an asymmetry that the structure's symmetry forbids. Where it makes a site's atoms differ, the largest is given. An NQR line leaves out the hyperfine field of that order, which would split it.", "The remaining notes are on the crystal's structure and ground state.", "In our tests on oxides, the gap in r²SCAN with a U missed measured ones by 0.5 eV on average, and was about as often too wide as too narrow.", "r²SCAN+U can choose the wrong magnetic order, or give one to a crystal that really has none."], "caution": "Some of these results are doubtful; see the notes after them.", "structure": {"cell": {"a": 8.436, "b": 8.375, "c": 5.833}, "sites": [["Co", "4e", 0, 0, 0.2455], ["Co", "4g", 0.1205, 0.3474, 0], ["As", "4g", 0.245, 0.7414, 0], ["O", "4g", 0.0692, 0.1258, 0], ["O", "4g", 0.1065, 0.5965, 0], ["O", "4g", 0.4224, 0.6376, 0], ["O", "8h", 0.2312, 0.8574, 0.2356]], "relaxed_in": "r²SCAN+U (U = 2.3 eV on Co)", "starting_structure": "a calculated one from the Materials Project"}, "values": {"sites": {"Co1": {"Vzz_1e21_V_per_m2": 9.18, "asymmetry": 0.87, "isotope": "59Co", "quadrupole_coupling_size_MHz": 93.3, "highest_NQR_line_MHz": 18.4}, "Co2": {"Vzz_1e21_V_per_m2": -9.04, "asymmetry": 0.08, "isotope": "59Co", "quadrupole_coupling_size_MHz": 91.8, "highest_NQR_line_MHz": 19.7}, "As": {"Vzz_1e21_V_per_m2": 7.73, "asymmetry": 0.01, "Vzz_axis": "towards a neighbouring O", "isotope": "75As", "quadrupole_coupling_size_MHz": 58.1, "highest_NQR_line_MHz": 29.0}, "O1": {"Vzz_1e21_V_per_m2": -12.3, "asymmetry": 0.04, "isotope": "17O", "quadrupole_coupling_size_MHz": 7.64, "highest_NQR_line_MHz": 2.29}, "O2": {"Vzz_1e21_V_per_m2": 12.3, "asymmetry": 0.55, "isotope": "17O", "quadrupole_coupling_size_MHz": 7.61, "highest_NQR_line_MHz": 2.17}, "O3": {"Vzz_1e21_V_per_m2": 11.7, "asymmetry": 0.74, "isotope": "17O", "quadrupole_coupling_size_MHz": 7.26, "highest_NQR_line_MHz": 2.0}, "O4": {"Vzz_1e21_V_per_m2": 13.2, "asymmetry": 0.62, "isotope": "17O", "quadrupole_coupling_size_MHz": 8.15, "highest_NQR_line_MHz": 2.3}}}, "ground_state": {"method": "r²SCAN+U", "program": "dft", "energy_above_hull_meV_per_atom": 68, "magnetic_order": "antiferromagnetic"}, "notes_on_the_results": {"notes": ["Among the atoms of As, Vzz lies along 2 different directions.", "By Löwdin's projections, As's p orbital along the axis of Vzz holds 0.65 electrons, and the two across it 0.66 each on average. These counts move charge from anions to cations, so they compare only between sites with like neighbours, and to about 0.03 electron. In our tests an imbalance of under 0.2 electron followed the gradient poorly.", "Where the asymmetry is near 1, Vzz's sign and axis say little.", "The remaining notes are on the crystal's structure and ground state.", "The electrons with a U may settle in several states, and this is the lowest that a search found in this cell."]}, "run_times": {"this_property": ["r²SCAN+U single point with electric field gradients (32 atoms, 120 k-points, spin-polarised): 80 s on 16 vCPUs (AMD EPYC).", "r²SCAN+U single point (32 atoms, 120 k-points, spin-polarised): 1.7 min on 16 vCPUs (AMD EPYC).", "Together these used 49 vCPU-minutes."]}}